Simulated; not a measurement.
{"formula": "ZnAl2Te3Se", "space_group": "P1", "property": "second-order optical susceptibility", "method": {"name": "r²SCAN perturbation theory to third order, for the electrons at low frequency with the ions held, on the structure from r²SCAN+rVV10", "program": "The DFT code, with our own scripts for the figures over directions", "known_error": "In our tests on 17 crystals with gaps over 1.5 eV in r²SCAN, a main entry was typically 15% from the one measured with infrared light and at worst 3 times it, in NaNO₂, and small entries were far rougher."}, "notes": ["The response has local fields but no excitons, and keeps r²SCAN's own gap, which is about 2.1 eV on its k-mesh, though a mesh can miss the band edges.", "d is half of χ⁽²⁾, in Voigt's notation with x along a, y along b and z normal to both. Symmetry, and Kleinman's at low frequency, gives the entries that aren't listed, and all change sign in the inverted crystal.", "A powder's d is Kurtz and Perry's root mean square over orientations, which ignores phase matching. The largest d is a size, without its sign.", "The values leave out spin–orbit coupling.", "The remaining notes are on the crystal's structure and ground state.", "The gap in r²SCAN+rVV10 is typically 20 to 30% too narrow, by our tests.", "With spin–orbit coupling a gap in r²SCAN+rVV10 is usually too narrow, so it needn't be nearer the real one than the gap without."], "values": {"powder_d_pm_per_V": 28.3, "largest_d_with_pump_and_harmonic_polarised_alike_pm_per_V": 44.0, "light_polarised_for_that_d": "at θ = 54° from z and φ = 51° from x", "d_pm_per_V": {"d14": 32.8, "d32": 5.26, "d22": 4.43, "d31": -4.39, "d23": 3.48, "d12": 2.2, "d16": -2.11, "d13": 2.03, "d33": 1.91, "d11": 1.76}, "refractive_indices_for_light_polarised": {"at θ = 51° from z and φ = −62° from x": 2.624, "at θ = 80° from z and φ = 36° from x": 2.641, "at θ = 41° from z and φ = 137° from x": 2.669}, "miller_ratio_pm_per_V": 0.131}, "structure": {"cell": {"a": 5.896, "b": 5.9, "c": 7.099, "alpha": 114.45, "beta": 113.51, "gamma": 90.85}, "sites": [["Zn", "1a", 0, 0, 0], ["Al", "1a", 0.247, 0.719, 0.4838], ["Al", "1a", 0.4812, 0.4803, 0.0031], ["Te", "1a", 0.0933, 0.5858, 0.7297], ["Te", "1a", 0.6203, 0.1213, 0.7288], ["Te", "1a", 0.8624, 0.8787, 0.2656], ["Se", "1a", 0.3747, 0.3641, 0.2517]], "relaxed_in": "r²SCAN+rVV10", "starting_structure": "a calculated one from the Open Quantum Materials Database"}, "ground_state": {"method": "r²SCAN+rVV10", "program": "dft", "energy_above_hull_meV_per_atom": 13, "magnetic_order": "none"}, "notes_on_the_results": {"notes": ["Miller's ratio is the powder's d over the cube of the mean linear susceptibility. The run bounds its own numerical error at 0.01 pm/V in an entry of d."]}, "run_times": {"this_property": ["r²SCAN DFPT Raman tensors and χ⁽²⁾ with their ground state (7 atoms, 4×4×4 k-mesh, 294-point k-mesh for the density and further k-points of its own for the field's response): 18 min on 16 vCPUs (Intel Xeon)."]}}